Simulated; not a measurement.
{"fragment": "CH3CH(CH3)NC(CH2)NCH(CH3)CH3", "formula": "C8H16N2", "face": "CoSi₂(111)", "about": "Part of a network of reactions for the thermal atomic layer deposition of CoSi2 on itself. The slab was cut from the crystal at rev-vdW-DF2's lattice (a = 5.349 Å), and is 10.7 Å thick, with its lowest 50% of atoms held and Si outermost. In rev-vdW-DF2 it had the lowest surface energy of 18 endings of 9 low-index faces that aren't polar, each in its smallest cell, at chemical potentials midway between those of the film's equilibria with its two neighbouring solids. In rev-vdW-DF2's tests of this slab with Cl, CO and an adatom, a finer k-mesh than the energies' moved an energy of adsorption by up to 0.02 eV (1.6%), a wider cell (where the site was the same) by 0.01 eV (1.2%), and more held layers by 0.09 eV (7.5%), where the percentages are of those energies' mean size.", "method": "Plane-wave PAW DFT. rev-vdW-DF2 made the structures and vibrations, from starts that learned potentials proposed, and r²SCAN+rVV10, optB88-vdW and RPBE are single points on those structures. optB88-vdW is close kin to rev-vdW-DF2, so their agreement shows little, and RPBE has no dispersion, so it binds large fragments too weakly. A star marks what is adsorbed. Each fragment is alone in its cell on a clean face, where a film that grows is crowded and rough. Energies are electronic, with no zero-point energy unless they say so. The slab is Co48Si96, with its lowest 72 atoms held, in a cell of 1.49 nm² by 27.5 Å, with a dipole correction. Its k-mesh is 2×2 shifted for structures and 3×3 shifted for energies, which are extrapolated from a Gaussian smearing of 0.2 eV. Each energy had a search for lower electronic states. rev-vdW-DF2's also tested for a magnet, and the other methods have spin only where it found one. Free molecules and solids were relaxed in rev-vdW-DF2 too, in cells and meshes of their own, and each method has one cutoff for them and the slab. Atoms count as bonded within 1.22 times the sum of their covalent radii plus 0.1 Å, and hollows of different stacking aren't told apart. Wavenumbers are with the slab held still, so by the reduced mass the stretch of a bond to one of its atoms is too low, by up to about half where that atom is much the lighter.", "search": "The learned potential PET-MAD relaxed 112 starts, which were made by docking it at random sites. It then tried 96 changes to the lowest. Another learned potential relaxed 144 more starts. DFT relaxed 4 of the proposed structures.", "known_errors": ["Against 9 binding energies of H, O and small molecules on Ru, Rh and Ir, derived from measurements, the mean absolute error was 0.33 eV (29% of the mean size) in rev-vdW-DF2, 0.49 (43%) in r²SCAN+rVV10, 0.33 (29%) in optB88-vdW and 0.29 (25%) in RPBE. In rev-vdW-DF2, all of them were too strong. RPBE's error is mostly that of NH₃ and two alkanes, which it binds too weakly or not at all. In rev-vdW-DF2, 7 differences between them of over 0.2 eV (0.61 on average) were 25% off, and 100% had the right sign. So rev-vdW-DF2 missed our pass mark (0.2 eV and 25%, with differences under 50% off and 85% right in sign). Trends between faces are barely tested. No measured case had a halogen, a precursor or a large ligand, or was on Mo or a compound.", "A random 75 early fragments were searched again, about three times as hard and from another seed. In rev-vdW-DF2 that found a state over 0.1 eV lower (3% of a mean formation energy) in 6 of them, by at most 0.8 eV. The larger ones among them had had about 50 to 65 starts on PET-MAD, where later ones have 112."], "first_starts_that_became_something_else_on_PET-MAD": {"cyclo[C(NCH(CH3)2)CH2N(CH(CH3)2)]*": 2, "CH3CH(CH3)NC(CH2)NC(CH3)CH3* + H*": 1, "CH3CH(CH3)NC(CH)NCH(CH3)CH3* + H*": 1}, "formation_energy_eV": {"reaction": "8 CH4(g) + 2 NH3(g) → CH3CH(CH3)NC(CH2)NCH(CH3)CH3* + 11 H2(g)", "rev-vdW-DF2": 5.79, "r²SCAN+rVV10": 6.49, "optB88-vdW": 5.61, "RPBE": 9.33, "range": "3.72 eV, 55% of their mean size (0.88 eV without RPBE)", "signs": "agree"}, "in_rev-vdW-DF2": {"bonded": "N to 1 Si; N to 1 Co and 1 Si", "bonds_to_the_slab_Å": {"N5–Si(s)": [1.8], "N16–Si(s)": [1.83], "N16–Co(s)": [2.13]}, "own_bonds_Å": {"C1–C4": 1.35, "C4–N5": 1.4, "N5–C6": 1.49, "C6–C8": 1.53, "C6–C12": 1.53, "C4–N16": 1.45, "N16–C17": 1.52, "C17–C19": 1.52, "C17–C23": 1.53}, "bader_charge_e": -1.3, "bader_charges_e": {"C1": -0.07, "C4": 0.65, "N5": -1.37, "C6": 0.34, "C8": 0.01, "C12": 0.02, "N16": -1.31, "C17": 0.29, "C19": 0.02, "C23": 0.01}, "work_function_eV": {"clean": 5.15, "with_it": 4.31}, "d_band_centre_of_the_bonded_atoms_when_clean_eV": -1.25, "largest_move_of_a_slab_atom_Å": 0.15, "poses_and_their_eV_above_it_on_the_structures_mesh": [["N to 1 Si; N to 1 Co and 1 Si", 0.0], ["N to 1 Si; N to 1 Co and 1 Si", 0.02], ["C to 1 Co and 1 Si; C to 1 Co; N to 1 Si (×2)", 0.24], ["C to 1 Si; C to 1 Co; N to 1 Si (×2)", 0.27]], "structure_Å": "C1 0.00 0.00 2.55; H2 0.73 0.67 3.00; H3 0.15 -1.07 2.65; C4 -1.11 0.49 1.95; N5 -1.43 1.85 1.84; C6 -1.19 2.72 3.03; H7 -1.12 2.02 3.88; C8 0.10 3.53 2.97; H9 0.98 2.90 2.74; H10 0.03 4.32 2.20; H11 0.28 4.02 3.94; C12 -2.39 3.64 3.26; H13 -2.24 4.22 4.18; H14 -2.51 4.34 2.43; H15 -3.32 3.07 3.36; N16 -2.07 -0.39 1.31; C17 -3.11 -0.92 2.28; H18 -3.87 -1.40 1.64; C19 -3.78 0.18 3.09; H20 -3.09 0.60 3.83; H21 -4.65 -0.25 3.62; H22 -4.15 1.00 2.44; C23 -2.53 -2.00 3.20; H24 -3.35 -2.46 3.77; H25 -1.81 -1.58 3.92; H26 -2.03 -2.79 2.62; Si(s) -1.62 2.36 0.13; Co(s) -2.71 0.41 -0.55; Si(s) -1.54 -1.54 -0.01"}, "run_times": ["a search for a fragment's poses with the learned potential PET-MAD (170 atoms): 2,186 s on 16 vCPUs (Intel Xeon).", "relaxations with a learned potential, and not DFT (170 atoms): 22 s on one shared H100.", "rev-vdW-DF2 relaxation of a slab, 5 runs (144 to 170 atoms): 66 to 589 s each on 16 vCPUs (AMD EPYC, Intel Xeon).", "rev-vdW-DF2 single point on a slab, with a search for lower electronic states, 3 runs (144 to 170 atoms): 46 to 1,148 s each on 16 vCPUs (AMD EPYC, Intel Xeon).", "r²SCAN+rVV10 single point on a slab, with a search for lower electronic states, 2 runs (144 to 170 atoms): 345 to 1,142 s each on 16 vCPUs (AMD EPYC, Intel Xeon).", "optB88-vdW single point on a slab, with a search for lower electronic states, 2 runs (144 to 170 atoms): 114 to 118 s each on 16 vCPUs (AMD EPYC).", "RPBE single point on a slab, with a search for lower electronic states, 2 runs (144 to 170 atoms): 72 to 107 s each on 16 vCPUs (AMD EPYC).", "rev-vdW-DF2 force constants of an adsorbate by finite differences in the DFT code, 5 runs (170 atoms): 761 to 4,291 s each on 16 vCPUs (AMD EPYC, Intel Xeon)."]}